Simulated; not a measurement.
{"formula": "Ba3AuP", "space_group": "P2_1/m", "property": "electric field gradients and quadrupole couplings", "method": {"name": "r²SCAN+rVV10", "program": "dft", "known_error": "These runs use's own PAW data, which differ from the ground state's."}, "notes": ["The gradients are for atoms at rest. Vzz is the tensor's principal value of largest size. A coupling is the size of eQVzz/h, for the isotope's tabulated quadrupole moment Q (Stone, IAEA, INDC(NDS)-0833, 2021). A site's number counts its element's sites in the structure's order.", "Spin–orbit coupling is left out, which can move the gradients at and beside Au. In our tests it moved some heavy elements' by next to nothing, and Bi's in Bi₂Se₃ by over half."], "caution": "Some of these results are doubtful; see the notes after them.", "values": {"sites": {"Ba1": {"Vzz_1e21_V_per_m2": 10.4, "asymmetry": 0.17, "isotope": "137Ba", "quadrupole_coupling_size_MHz": 59.3, "highest_NQR_line_MHz": 29.8}, "Ba2": {"Vzz_1e21_V_per_m2": -10.7, "asymmetry": 0.33, "isotope": "137Ba", "quadrupole_coupling_size_MHz": 60.9, "highest_NQR_line_MHz": 31.0}, "Ba3": {"Vzz_1e21_V_per_m2": -3.06, "asymmetry": 0.01, "isotope": "137Ba", "quadrupole_coupling_size_MHz": 17.4, "highest_NQR_line_MHz": 8.72}, "Au": {"Vzz_1e21_V_per_m2": 12.5, "asymmetry": 0.64, "Vzz_axis": "at 22° to its shortest bond (to Ba)", "isotope": "197Au", "quadrupole_coupling_size_MHz": 166, "highest_NQR_line_MHz": 88.4}, "P": {"Vzz_1e21_V_per_m2": 0.66, "asymmetry": 0.01}}}, "structure": {"cell": {"a": 8.152, "b": 4.634, "c": 11.537, "beta": 90.84}, "sites": [["Ba", "2e", 0.0791, 0.25, 0.1875], ["Ba", "2e", 0.3979, 0.25, 0.8217], ["Ba", "2e", 0.7702, 0.25, 0.494], ["Au", "2e", 0.4236, 0.25, 0.3329], ["P", "2e", 0.0805, 0.25, 0.6724]], "relaxed_in": "r²SCAN+rVV10", "starting_structure": "a calculated one from the Alexandria database"}, "ground_state": {"method": "r²SCAN+rVV10", "program": "dft", "energy_above_hull_meV_per_atom": 105, "magnetic_order": "none", "kind_of_order_is_decided_in_this_method": false}, "notes_on_the_results": {"notes": ["By Löwdin's projections in the DFT code, Au's d orbitals hold 9.74 electrons, and dxy + dx²−y² − (dxz + dyz)/2 − dz² is +0.01, with z along the axis of Vzz. These counts move charge from anions to cations, so they compare only between sites with like neighbours, and to about 0.03 electron. A positive imbalance makes Vzz more positive, but uneven p orbitals, which aren't counted, often outweigh it.", "The gradient at Au is less sure than the known error says. Those of linear gold(I) were 11 to 38% too small, and those of square-planar gold(III) up to 1.9 mm/s off, most of all where the measured one is near zero.", "At Ba1, Ba2, Ba3 and P, a coarser mesh of k-points may change the gradient by up to a quarter, or by 0.04 × 10²¹ V/m² where it is small."]}, "run_times": {"this_property": ["r²SCAN+rVV10 single point with electric field gradients (10 atoms, 910 k-points): 46 s on 16 vCPUs (Intel Xeon).", "r²SCAN+rVV10 single point with electric field gradients on a coarser k-mesh as a check (10 atoms, 420 k-points): 73 s on 4 vCPUs (Intel Xeon).", "r²SCAN+rVV10 single point (10 atoms, 216 k-points): 19 s on 16 vCPUs (AMD EPYC).", "Together these used 22 vCPU-minutes."]}}